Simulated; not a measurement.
{"fragment": "F", "formula": "F", "covered_by": "O*, 8 in the cell, or 7.8 a nm²", "face": "Ir(111)", "about": "Part of a network of reactions for the thermal atomic layer deposition of Ir on itself. The slab was cut from the crystal at rev-vdW-DF2's lattice (a = 3.859 Å), and is 11.1 Å thick, with its lowest 67% of atoms held. In rev-vdW-DF2's tests of this slab with Cl, CO and an adatom, a finer k-mesh than the energies' moved an energy of adsorption by up to 0.02 eV (1.0%), a wider cell (where the site was the same) by 0.05 eV (2.3%), and more held layers by 0.06 eV (2.9%), where the percentages are of those energies' mean size.", "method": "Plane-wave PAW DFT in our DFT code. rev-vdW-DF2 made the structures and vibrations, from starts that learned potentials proposed, and r²SCAN+rVV10, optB88-vdW and RPBE are single points on those structures. optB88-vdW is close kin to rev-vdW-DF2, so their agreement shows little. RPBE has no dispersion, so it binds large fragments too weakly, to the slab and to each other. A star marks what is adsorbed. Energies are electronic, with no zero-point energy unless they say so. PET-MAD ran with D3 dispersion. The slab is Ir96, with its lowest 64 atoms held, in a cell of 1.03 nm² by 27.5 Å, with a dipole correction. Its k-mesh is 2×2 shifted for structures and 3×3 shifted for energies, which are extrapolated from a Gaussian smearing of 0.2 eV. Each energy had a search for lower electronic states. rev-vdW-DF2's also tested for a magnet, and the other methods have spin only where it found one. In a bond or a structure the slab's atoms are marked (s) and the layer's (l), and z is from the slab's highest atom under the layer alone. Atoms count as bonded within 1.22 times the sum of their covalent radii plus 0.1 Å, and hollows of different stacking aren't told apart. Wavenumbers are with the slab held still, so by the reduced mass the stretch of a bond to one of its atoms is too low, by up to about half where that atom is much the lighter. The layer is held still too, so the stretch of a heavy atom's bond to one of its light atoms can be several times too low. The layer's copies are spectators, and whatever the equation names is added to them. Every structure has that same count, which stay whole on the slab but are arranged anew, and its energy is taken against the layer alone, as its own search arranged it, which needn't be the lowest way. What is added can squeeze the spectators into the rest of a small cell, which can cost more than on a wide face at this coverage. Only a metal atom that is added, bare or in a complex, may bond to spectators, and not if one of its ligands is their like. Any other bond to one counts as another species, and so as another step. Whether such a layer would form, or last at a process's temperature, isn't tested here.", "the_layer_alone_in_rev-vdW-DF2": {"copies_by_their_bonds": {"O to 3 Ir": 8}}, "known_errors": ["Against 9 binding energies of H, O and small molecules on Ru, Rh and Ir, derived from measurements, the mean absolute error was 0.33 eV (29% of the mean size) in rev-vdW-DF2, 0.49 (43%) in r²SCAN+rVV10, 0.33 (29%) in optB88-vdW and 0.29 (25%) in RPBE. In rev-vdW-DF2, all of them were too strong. RPBE's error is mostly that of NH₃ and two alkanes, which it binds too weakly or not at all. In rev-vdW-DF2, 7 differences between them of over 0.2 eV (0.61 on average) were 25% off, and 100% had the right sign. So rev-vdW-DF2 missed our pass mark (0.2 eV and 25%, with differences under 50% off and 85% right in sign). Trends between faces are barely tested. No measured case had a halogen, a precursor or a large ligand, or was on Mo or a compound.", "That check is of clean faces. Among spectators only two values were checked, water's binding among O on Ru and CO's barrier to burning among O on Rh (with 0.44 of a layer, against the measured 0.5), and the mean absolute error was 0.18 eV (20% of the mean size) in rev-vdW-DF2, 0.33 (37%) in r²SCAN+rVV10, 0.18 (21%) in optB88-vdW and 0.27 (30%) in RPBE. These are too few for a pass.", "A lower arrangement may exist. A fragment that is no step's reactant has seldom had such a start.", "Of 161 random states and tops on covered faces, a search twice as long from another seed found one lower by over 0.1 eV for 29 (18%), by 1.12 eV at most, and only a higher one for 25. It found one for 1 of the 2 that had none.", "In 14 random cases with no spin in the narrower cells, VASP's r²SCAN+rVV10 gave the saddles' heights over their two ends within 0.008 eV of this program's on average (1.0% of their mean size), and 0.04 eV at worst."], "search": "The learned potential PET-MAD relaxed 72 starts, and then 32 changes to the lowest. Another learned potential relaxed the lowest again. DFT relaxed 3 of the proposed structures.", "reaction": "F(g) → F*", "its_energy_eV": {"covered": {"rev-vdW-DF2": -3.3, "r²SCAN+rVV10": -3.19, "optB88-vdW": -3.24, "RPBE": -2.8, "range": "0.50 eV, 16% of their mean size (0.11 eV without RPBE)", "signs": "agree"}, "clean": {"rev-vdW-DF2": -3.64, "r²SCAN+rVV10": -3.52, "optB88-vdW": -3.62, "RPBE": -3.18}}, "rise_from_the_clean_face_eV": {"rev-vdW-DF2": 0.34, "r²SCAN+rVV10": 0.33, "optB88-vdW": 0.37, "RPBE": 0.39, "range": "0.06 eV, 17% of their mean size (0.04 eV without RPBE)", "signs": "agree"}, "in_rev-vdW-DF2": {"bonded": "F to 1 Ir", "bonded_on_the_clean_face": "F to 1 Ir", "bonds_to_the_slab_Å": {"F1–Ir(s)": [1.96]}, "bader_charge_e": -0.55, "work_function_eV": {"the_layer_alone": 6.22, "with_it": 6.6}, "wavenumbers_cm-1": "135 140 507", "to_the_nearest_spectators_Å": ["F1–O(l) 3.11", "F1–O(l) 3.18", "F1–O(l) 3.26"], "structure_Å": "F1 0.00 0.00 1.88; Ir(s) 0.00 0.03 -0.07; O(l) -0.01 -3.05 1.25; O(l) -2.65 1.62 1.21; O(l) 2.74 1.62 1.20"}, "run_times": ["a search for a fragment's layers with the learned potential PET-MAD (114 atoms): 1,346 s on 16 vCPUs (AMD EPYC).", "anneals by molecular dynamics, and relaxations with a learned potential, and not DFT (104 atoms): 141 s on one shared H100.", "relaxations with a learned potential, and not DFT, 2 runs (104 to 105 atoms): 1 s each on one shared H100.", "rev-vdW-DF2 relaxation of a slab in our DFT code, 7 runs (104 to 105 atoms): 69 to 353 s each on 16 vCPUs (AMD EPYC, Intel Xeon).", "rev-vdW-DF2 single point on a slab in our DFT code, with a search for lower electronic states, 3 runs (104 to 105 atoms): 40 to 983 s each on 16 vCPUs (AMD EPYC, Intel Xeon).", "a search for a fragment's poses with the learned potential PET-MAD (97 atoms): 52 s on 16 vCPUs (AMD EPYC).", "a search for a fragment's poses among spectators with the learned potential PET-MAD (105 atoms): 233 s on 16 vCPUs (Intel Xeon).", "r²SCAN+rVV10 single point on a slab in our DFT code, with a search for lower electronic states, 2 runs (104 to 105 atoms): 213 to 719 s each on 16 vCPUs (AMD EPYC, Intel Xeon).", "optB88-vdW single point on a slab in our DFT code, with a search for lower electronic states, 2 runs (104 to 105 atoms): 50 to 60 s each on 16 vCPUs (AMD EPYC).", "RPBE single point on a slab in our DFT code, with a search for lower electronic states, 2 runs (104 to 105 atoms): 47 to 88 s each on 16 vCPUs (AMD EPYC).", "rev-vdW-DF2 force constants of an adsorbate by finite differences in our DFT code (105 atoms): 160 s on 16 vCPUs (AMD EPYC)."]}